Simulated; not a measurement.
{"formula": "Ba3Zr2S7", "space_group": "Cmmm", "property": "effective masses", "method": {"name": "r²SCAN+rVV10 without spin–orbit coupling or phonons, as the bare bands' conductivity masses, averaged over each edge's carriers at 300 K", "program": "The DFT code and BoltzTraP2 26.3.1"}, "notes": ["The layers lie in the ac plane.", "By the lengths of its bonds it only just counts as layered, so the mass within its layers needn't be that of separate sheets.", "A carrier's mass is the harmonic mean over directions.", "The distance to the next band is the least at one k-point, among the states within 0.1 eV of the edge.", "Values are capped at 50 mₑ. A heavier mass is only rough, and the interpolation's noise can make it far too light.", "Coordinates of k are in the reciprocal axes of the conventional cell."], "caution": "Some of these results are doubtful; see the notes after them.", "values": {"electron_mass_mₑ": 0.3, "electron_masses_by_direction_mₑ": {"along c": 0.19, "along a": 0.21, "along b": "over 50"}, "electron_mass_within_layers_mₑ": 0.2, "electron_density_of_states_mass_mₑ": 0.74, "effective_density_of_conduction_states_at_300_K_per_cm3": 1.6e+19, "conduction_bottom_at": "zone-boundary point k = (0, 1, 0)", "distance_to_the_next_conduction_band_eV": 0.05, "hole_mass_mₑ": 1.5, "hole_masses_by_direction_mₑ": {"along a": 0.93, "along b": 1.1, "along c": 47}, "hole_mass_within_layers_mₑ": 1.8, "hole_density_of_states_mass_mₑ": 5.1, "effective_density_of_valence_states_at_300_K_per_cm3": 2.9e+20, "valence_top_at": "near k = (0.5, 0.5, 0.15)", "distance_to_the_next_valence_band_eV": 0.14}, "structure": {"cell": {"a": 5.06, "b": 25.276, "c": 4.904}, "sites": [["Ba", "2a", 0, 0, 0], ["Ba", "4i", 0, 0.1823, 0], ["Zr", "4j", 0, 0.3974, 0.5], ["S", "2c", 0.5, 0, 0.5], ["S", "4i", 0, 0.4007, 0], ["S", "4j", 0, 0.0964, 0.5], ["S", "4j", 0, 0.2986, 0.5]], "relaxed_in": "r²SCAN+rVV10", "starting_structure": "a calculated one from the Alexandria database"}, "ground_state": {"method": "r²SCAN+rVV10", "program": "dft", "energy_above_hull_meV_per_atom": 78, "magnetic_order": "none"}, "notes_on_the_results": {"notes": ["Electrons, whose edge lies at the zone-boundary point k = (0, 1, 0): 0.19 mₑ along c, 0.21 along a and 180 along b, with a harmonic mean of 0.30. Within the layers the mass runs from 0.19 mₑ along c to 0.21 along a, with a harmonic mean of 0.20. Their density-of-states mass, with all bands and valleys, is 0.74 mₑ. At the edge's own wavevector, the next band lies 0.07 eV higher. Among the states within 0.1 eV of the edge, that vertical distance falls to about 0.05 eV.", "The gap of these bands, 0.68 eV, is well under HSE06's with spin–orbit coupling, 1.15, so a light band's mass is probably too light.", "The remaining notes are on the crystal's structure and ground state.", "Another structure of this formula, a measured one (COD 2006288) in space group P4_2/mnm, lies 78 meV per atom below the crystal.", "At its size, the gap in r²SCAN+rVV10 is typically 20 to 40% too narrow, by our tests, and can be under half the real one."], "on_the_method": {"known_error": "These bands' gap is far from HSE06's, which our tests don't cover, and a light band's mass can then be off by a factor of two or more."}}, "run_times": {"this_property": ["r²SCAN+rVV10 single point with band energies, 6 runs (12 atoms, 80 k-points): from 9 s (bands at 42 k-points) to 36 s (bands at 320 k-points) on 16 vCPUs, summing to 99 s.", "r²SCAN+rVV10 single point with band energies (12 atoms, 80 k-points, bands at 1 k-point): 18 s on 4 vCPUs (Intel Xeon).", "BoltzTraP2, band interpolation and Boltzmann transport (12 atoms, 7 bands, 745 irreducible k-points): 15 s on 4 vCPUs (AMD EPYC).", "Together these used 29 vCPU-minutes."]}}